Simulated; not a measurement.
{"formula": "Ba2GeN", "space_group": "Pnma", "property": "orbital make-up of the electronic states", "method": {"name": "r²SCAN+rVV10, with Löwdin's projections of the states", "program": "our DFT code", "known_error": "In our tests on 61 crystals, our DFT code and VASP agreed within 0.05 eV on a centre and 1 point on a share nine times in ten, but another choice of orbitals often changes a share by 10 to 60% of itself, and typically moves a centre by 0.1 eV, or by 0.3 for an early metal's d and 0.7 for a metal's p."}, "notes": ["Our DFT code projects the states on free atoms' orbitals, made orthogonal by Löwdin's method, and our own script averages over energy, so counts and shares are approximate.", "A shell's centre is the mean energy of the middle 80% of its filled states, over all its element's atoms, and its marks are the means around their 10% and 90% points. Its count includes its share of the bonds, so a formally empty shell has one too.", "What a shell has below the lowest energy that is counted, as in the 2s bands of N, O and F, is left out, so its count can be short.", "Energies are from the Fermi level, and states are counted down to −12 eV, or −17 for Ba 5p and Ge 4s. A shell may have gaps between its marks, so its centre is a mean and needn't be a level. Weight in a distant band can pull a mark far out, and the centre too.", "Densities of states are of both spins, and are converged to about 5%, except beside narrow peaks and in dips. Those at the Fermi level are averaged over about 0.1 eV, so beside a steep edge they take in its tail.", "The rest of the states lies in shells that aren't named, such as most elements' outer s, or in no orbital, as between the atoms. Most metals' empty p shells aren't projected on, so their neighbours' counts and shares take in part of that weight.", "The empty d shell of Ba is projected on for the shares, and not for the counts.", "The d shell of Ba is wide enough to take in part of the neighbours' states, so its weight at the Fermi level can be too high.", "These states are calculated without spin–orbit coupling, which would split Ba 5p."], "caution": "The crystal's structure or ground state is in some doubt; see the notes after the results.", "structure": {"cell": {"a": 7.7, "b": 5.667, "c": 10.092}, "sites": [["Ba", "4c", 0.0267, 0.25, 0.2036], ["Ba", "4c", 0.1615, 0.25, 0.5742], ["Ge", "4c", 0.2326, 0.25, 0.9041], ["N", "4c", 0.3461, 0.25, 0.069]], "relaxed_in": "r²SCAN+rVV10", "starting_structure": "a calculated one from the Alexandria database"}, "values": {"filled_shells": {"Ba 5p": {"electrons_per_atom": 6.0, "centre_eV": -13.43, "lower_mark_eV": -14.3, "upper_mark_eV": -12.6}, "Ge 4s": {"electrons_per_atom": 1.6, "centre_eV": -7.6, "lower_mark_eV": -13.1, "upper_mark_eV": -5.2}, "Ge 4p": {"electrons_per_atom": 3.1, "centre_eV": -1.72, "lower_mark_eV": -3.2, "upper_mark_eV": -0.2}, "N 2p": {"electrons_per_atom": 4.4, "centre_eV": -2.51, "lower_mark_eV": -4.5, "upper_mark_eV": -0.7}}, "states_at_the_fermi_level_per_eV_per_atom": 0.73, "mean_states_per_eV_per_atom_in_ranges_from_the_fermi_level": {"−1.5 to 0 eV": 0.5, "−0.3 to 0 eV": 0.71, "0 to 0.3 eV": 0.61, "0 to 1.5 eV": 0.28}, "shares_at_the_fermi_level_percent": {"Ge 4p": 39, "Ba 5d": 35, "N 2p": 18, "Ge 4s": 1, "the rest": 8}, "states_at_the_fermi_level_per_eV_per_atom_of_its_element": {"Ba 5d": 0.51, "Ge 4s": 0.017, "Ge 4p": 1.13, "N 2p": 0.53}}, "ground_state": {"method": "r²SCAN+rVV10", "program": "our DFT code", "energy_above_hull_meV_per_atom": 25, "magnetic_order": "ferromagnetic", "kind_of_order_is_decided_in_this_method": false}, "notes_on_the_results": {"notes": ["Within 1.5 eV of the Fermi level the density of states, per eV and atom and averaged over about 0.1 eV, is highest (0.76) at −0.05 eV. It stays above half of that from −1.08 to +0.33 eV. Unaveraged, it is under 0.002, as in a gap or a very light band, from about −1.78 to −1.23 eV.", "The remaining notes are on the crystal's structure and ground state.", "The magnetic order is undecided, since the lowest states are too close to rank with confidence. DFT often gives a metal weak moments that the real one lacks, so this one's may not be real."]}, "run_times": {"this_property": ["Our DFT code, r²SCAN+rVV10 single point with density of states, 6 runs (16 atoms, 756-point k-mesh for the density of states, spin-polarised): from 3.4 min (420 k-points) to 11 min (120 k-points) on 16 vCPUs, summing to 48 min.", "Of these, the runs added for the analysis of the shells (methods run: r²SCAN+rVV10) used 6.4 vCPU-hours.", "Of these, the runs added for the analysis of the Fermi level (methods run: r²SCAN+rVV10) used 6.4 vCPU-hours.", "A calculation may also rest on runs that weren't added for it."]}}